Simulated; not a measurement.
{"formula": "Al4Sb3As", "space_group": "P-43m", "property": "a dopant's or impurity's charge states, levels and formation energy", "of": {"defect": "interstitial Au"}, "series": ["Guests between the atoms in Al4Sb3As (P-43m)", "Au between the atoms in different crystals"], "results": {"r²SCAN+rVV10": {"method": {"name": "r²SCAN+rVV10 supercell at one k-point, searched from several starting structures in PBEsol, corrected for its size, and set against HSE06's band edges, with the energies of the states that are stable or nearly so from a larger supercell of 96 atoms at four k-points", "program": "VASP 6.6.1 for the supercells and the alignment of the band edges, and our DFT code for the host's permittivities, gap in HSE06 and competing phases, with our own scripts for the search, the relaxations and the size correction", "known_error": "As it's run here, against 10 measured levels of interstitials (all in Si or Ge), this method was 0.08 eV off on average, or 7% of the gap (18% at worst), where guessing mid-gap is 27% off. Any that it didn't find in the gap (2) count as at its edge. That passed our mark. As it's run here, against 33 measured levels of 4d and 5d metals on a site (21 in Si or Ge), this method was 0.18 eV off on average, or 14% of the gap (35% at worst), and mostly too high, where guessing mid-gap is 26% off. Any that it didn't find in the gap (5) count as at its edge. That passed our mark. The tests of the method as it's run here weren't blind: the calculation, and our rules for which values count, were refined after results on those cases had been seen, though nothing was fitted to them. Formation energies were checked only for 8 interstitial 3d metals in Si, and were 0.43 eV (16%) from measured ones on average, and mostly too low.", "formation_energies": "They are VASP's, all raised by 0.03 eV, which is our DFT code's difference from it on single points at a charge of +1, each with its own elements. That is because VASP's PAW files here are lighter."}, "values": {"host_band_gap_in_HSE06_eV": 1.42, "stable_charges": null, "transition_levels": [{"charges": "+1/0", "above_valence_band_eV": null, "below_conduction_band_eV": null}, {"charges": "0/-1", "above_valence_band_eV": null, "below_conduction_band_eV": null}], "formation_energy_with_fermi_level_at_valence_band_top_eV": {"+2": 1.79, "+1": 1.06, "0": null, "-1": 3.16}, "formation_energy_with_fermi_level_in_mid_gap_eV": null, "growth_for_these_energies": {"favours_the_defect": "most", "chemical_potentials_from_elements_at_0_K_eV": {"Au": -0.42}, "in_equilibrium_with": ["the phases into which the crystal would decompose, in its place", "elemental Sb", "solid AlSb from the Materials Project", "solid AuAl₂ from the Materials Project"]}, "unpaired_electrons": {"+1": 0, "0": 1, "-1": 0}}, "bader_charges": {"method": "Bader's partition of r²SCAN+rVV10's density in our DFT code, on VASP's structures and spins, in units of e. They are usually much smaller than formal charges.", "by_the_cell's_charge": {"+1": {"guest": -0.93, "nearest_neighbours": [{"element": "Al", "count": 3, "mean_charge": 1.92, "in_the_perfect_crystal": 1.91}, {"element": "Sb", "count": 3, "mean_charge": -1.44, "in_the_perfect_crystal": -1.87}]}, "−1": {"guest": -1.38, "nearest_neighbours": [{"element": "Al", "count": 4, "mean_charge": 1.92, "in_the_perfect_crystal": 1.91}, {"element": "As", "count": 1, "mean_charge": -1.92, "in_the_perfect_crystal": -2.03}]}}}, "second_code": {"method": "Our DFT code repeated the stable states in r²SCAN+rVV10 as single points on VASP's structures and spins, with its own PAW files and its own energies of the elements. It then searched each for a lower electronic state, with the spin free and the atoms held. The structures, the band edges, any change in a larger supercell and any hydrogen-like estimate are taken from the first calculation, so those aren't checked. For a localised carrier only the closed shell at its structure was repeated, since its energy is taken from that.", "search_by_charge": {"+1": "It found no state more than 0.05 eV lower.", "−1": "It found no state more than 0.05 eV lower."}}}, "HSE06": {"method": {"name": "HSE06 supercell at one k-point, with the atoms relaxed from where r²SCAN+rVV10 left them after a search in PBEsol, and corrected for its size, with r²SCAN+rVV10's changes of energy in a larger supercell of 96 atoms at four k-points", "program": "Our DFT code, after the semilocal runs in VASP 6.6.1, with our own scripts for the search, the relaxations and the size correction", "known_error": "As it's run here, against 9 measured levels of interstitials (all in Si or Ge), this method was 0.13 eV off on average, or 12% of the gap (28% at worst), where guessing mid-gap is 26% off. Any that it didn't find in the gap (2) count as at its edge. That missed our pass mark, since it lacked over a fifth of the levels. It gave no value for 1 more. As it's run here, against 33 measured levels of 4d and 5d metals on a site (21 in Si or Ge), this method was 0.12 eV off on average, or 10% of the gap (32% at worst), and mostly too high, where guessing mid-gap is 26% off. Any that it didn't find in the gap (6) count as at its edge. That passed our mark. The tests of the method as it's run here weren't blind: the calculation, and our rules for which values count, were refined after results on those cases had been seen, though nothing was fitted to them."}, "values": {"host_band_gap_eV": 1.42, "stable_charges": [1, 0, -1], "transition_levels": [{"charges": "+1/0", "above_valence_band_eV": 1.07, "below_conduction_band_eV": 0.35}, {"charges": "0/-1", "above_valence_band_eV": 1.12, "below_conduction_band_eV": 0.31}], "capture_of_a_carrier": {"charge_before": 0, "captures": "hole", "zero_phonon_line_eV": 1.07, "relaxation_energy_eV": 0.2, "mean_phonon_energy_meV": 17, "huang_rhys_factor": null, "classical_barrier_to_nonradiative_capture_eV": 0.97, "emission_peak_if_radiative_eV": 0.87, "emission_width_at_300_K_eV": 0.24}}}, "DD-RSH-CAM": {"method": {"name": "DD-RSH-CAM supercell at one k-point, with the atoms relaxed from where r²SCAN+rVV10 left them after a search in PBEsol, and corrected for its size, with r²SCAN+rVV10's changes of energy in a larger supercell of 96 atoms at four k-points", "program": "Our DFT code, after the semilocal runs in VASP 6.6.1, with our own scripts for the search, the relaxations and the size correction", "known_error": "As it's run here, against 9 measured levels of interstitials (all in Si or Ge), this method was 0.23 eV off on average, or 20% of the gap (54% at worst), and mostly too high, where guessing mid-gap is 26% off. Any that it didn't find in the gap (2) count as at its edge. That missed our pass mark, since it lacked over a fifth of the levels. It gave no value for 1 more. As it's run here, against 31 measured levels of 4d and 5d metals on a site (21 in Si or Ge), this method was 0.17 eV off on average, or 13% of the gap (32% at worst), and mostly too high, where guessing mid-gap is 25% off. Any that it didn't find in the gap (6) count as at its edge. That passed our mark. It gave no value for 2 more. The tests of the method as it's run here weren't blind: the calculation, and our rules for which values count, were refined after results on those cases had been seen, though nothing was fitted to them."}, "values": {"host_band_gap_eV": 1.47, "stable_charges": [1, 0, -1], "transition_levels": [{"charges": "+1/0", "above_valence_band_eV": 1.05, "below_conduction_band_eV": 0.42}, {"charges": "0/-1", "above_valence_band_eV": 1.24, "below_conduction_band_eV": 0.23}], "capture_of_a_carrier": {"charge_before": 0, "captures": "hole", "zero_phonon_line_eV": 1.05, "relaxation_energy_eV": 0.1, "mean_phonon_energy_meV": 24, "huang_rhys_factor": null, "classical_barrier_to_nonradiative_capture_eV": 2.24, "emission_peak_if_radiative_eV": 0.95, "emission_width_at_300_K_eV": 0.18}}}}, "formation_energy_from_the_elements_in_mid_gap": {"about": "The guest comes from its element at 0 K, and any atom that it replaces returns to its own, so no compound limits their chemical potentials. The Fermi level is in the middle of HSE06's gap, and each method has its own lowest charge there. The elements have r²SCAN's structures and magnetic orders in each method, but for weak moments and moves worth under 0.05 eV, and any change that r²SCAN found in a larger supercell is added in each. Unless it's noted otherwise, the r²SCAN and rev-vdW-DF2 values are VASP's, shifted by our DFT code's difference from it on single points in r²SCAN. The HSE06 value comes from the same code and supercells as its levels, with no dispersion forces. The rev-vdW-DF2 value comes from single points in VASP on r²SCAN's structures and spins, at each charge within 0.5 eV of the lowest in r²SCAN. HSE06's and rev-vdW-DF2's formation energies haven't been checked against measurements.", "r²SCAN+rVV10": {"no_value": "It isn't settled in this method."}, "HSE06": {"program": "our DFT code", "charge": 1, "energy_eV": 1.35, "by_charge_with_fermi_level_at_valence_band_top_eV": {"+1": 0.64, "0": 1.71, "−1": 2.83}}, "rev-vdW-DF2": {"no_value": "It isn't settled in this method."}}, "explaining_quantities": {"about": "These are for the first supercell, and the charges that came out stable, except those whose energy is only an estimate. Each functional relaxes from the last one's structure, and stops once it's predicted to gain under 8 meV more (16 in r²SCAN, after its first step), so distances may be a few hundredths of an Å off its own minimum, or still the last one's. One k-point can split bonds that should be equal, by as much as 6% for a soft centre in a narrow gap, and so a splitting of that size doesn't show a real distortion. A guest's move off its site may be false too. Orbitals are Kohn–Sham ones at the supercell's one k-point, which misses the band edges, and count from that functional's own valence-band top with no correction for the cell's charge, so they aren't transition levels. The nearest atoms needn't all be bonded.", "host_band_edges_on_r²SCAN+rVV10's_structure_with_the_mean_potentials_aligned": {"r²SCAN+rVV10": {"valence_band_top_eV": 0.0, "conduction_band_bottom_eV": 1.13}, "HSE06": {"valence_band_top_eV": -0.26, "conduction_band_bottom_eV": 1.17}}, "host_static_permittivity_in_r²SCAN_principal_values": [11.3, 11.3, 11.3], "r²SCAN+rVV10": {"moments_and_shares": "within VASP's atomic spheres", "by_charge": {"+1": {"is_settled": false, "no_atom_moved_in_this_functional": true, "nearest_atoms_Å": {"Al": [2.62, 2.63, 2.64], "Sb": [2.72, 2.73, 2.74]}, "largest_move_of_a_host_atom_Å": 0.18, "the_cell's_moment_μB": 0, "highest_filled_orbital": {"eV": -0.45, "percent_on_the_guest": 8}, "lowest_empty_orbital": {"eV": 1.07, "percent_on_the_guest": 32}}, "0": {"is_settled": false, "nearest_atoms_Å": {"Al": [2.7, 2.71, 2.73, 2.77], "Sb": [3.0, 3.01, 3.02, 3.14, 3.15, 3.2]}, "largest_move_of_a_host_atom_Å": 0.1, "percent_of_the_trapped_carrier_on_the_guest": 38}, "-1": {"is_settled": false, "no_atom_moved_in_this_functional": true, "nearest_atoms_Å": {"Al": [2.55, 2.54, 2.56, 2.56], "As": [3.09, 3.12], "Sb": [3.14, 3.14, 3.15, 3.17]}, "largest_move_of_a_host_atom_Å": 0.14, "the_cell's_moment_μB": 0, "highest_filled_orbital": {"eV": 0.64, "percent_on_the_guest": 37}, "lowest_empty_orbital": {"eV": 1.7, "percent_on_the_guest": 4}}}}, "HSE06": {"moments_and_shares": "Hirshfeld's and Voronoi's, in our DFT code", "by_charge": {"+1": {"nearest_atoms_Å": {"Al": [2.63, 2.64, 2.64], "Sb": [2.72, 2.73, 2.73]}, "largest_move_of_a_host_atom_Å": 0.17, "the_cell's_moment_μB": 0, "highest_filled_orbital": {"eV": -0.47, "percent_on_the_guest": 4}, "lowest_empty_orbital": {"eV": 1.46, "percent_on_the_guest": 15}}, "0": {"no_atom_moved_in_this_functional": true, "nearest_atoms_Å": {"Al": [2.71, 2.72, 2.73, 2.74], "Sb": [3.03, 3.04, 3.05, 3.09, 3.11, 3.15]}, "largest_move_of_a_host_atom_Å": 0.08, "the_cell's_moment_μB": 1, "moment_on_the_guest_μB": 0.2, "highest_filled_orbital": {"eV": 0.87, "percent_on_the_guest": 20}, "lowest_empty_orbital": {"eV": 1.29, "percent_on_the_guest": 19}}, "-1": {"no_atom_moved_in_this_functional": true, "nearest_atoms_Å": {"Al": [2.55, 2.55, 2.56, 2.56], "As": [3.09, 3.12], "Sb": [3.14, 3.14, 3.15, 3.16]}, "largest_move_of_a_host_atom_Å": 0.14, "the_cell's_moment_μB": 0, "highest_filled_orbital": {"eV": 0.8, "percent_on_the_guest": 19}, "lowest_empty_orbital": {"eV": 2.04, "percent_on_the_guest": 1}}}}, "DD-RSH-CAM": {"moments_and_shares": "Hirshfeld's and Voronoi's, in our DFT code", "by_charge": {"+1": {"nearest_atoms_Å": {"Al": [2.63, 2.64, 2.65], "Sb": [2.72, 2.74, 2.74]}, "largest_move_of_a_host_atom_Å": 0.17, "the_cell's_moment_μB": 0, "highest_filled_orbital": {"eV": -0.48, "percent_on_the_guest": 3}, "lowest_empty_orbital": {"eV": 1.54, "percent_on_the_guest": 14}}, "0": {"nearest_atoms_Å": {"Al": [2.73, 2.74, 2.75, 2.76], "Sb": [3.04, 3.05, 3.06, 3.09, 3.1, 3.14]}, "largest_move_of_a_host_atom_Å": 0.07, "the_cell's_moment_μB": 1, "moment_on_the_guest_μB": 0.19, "highest_filled_orbital": {"eV": 0.87, "percent_on_the_guest": 19}, "lowest_empty_orbital": {"eV": 1.41}}, "-1": {"no_atom_moved_in_this_functional": true, "nearest_atoms_Å": {"Al": [2.55, 2.55, 2.56, 2.56], "As": [3.09, 3.12], "Sb": [3.14, 3.14, 3.15, 3.16]}, "largest_move_of_a_host_atom_Å": 0.14, "the_cell's_moment_μB": 0, "highest_filled_orbital": {"eV": 0.81, "percent_on_the_guest": 19}, "lowest_empty_orbital": {"eV": 2.08, "percent_on_the_guest": 1}}}}}, "structure": {"host": {"relaxed_in": "r²SCAN+rVV10", "relaxed_by": "our DFT code", "cell": {"a": 6.035}, "sites": [["Al", "4e", 0.2401, 0.2401, 0.2401], ["Sb", "3c", 0, 0.5, 0.5], ["As", "1a", 0, 0, 0]], "starting_structure": "an ordered model of a disordered alloy, made by putting other elements into a structure from the Materials Project or the Crystallography Open Database and relaxing it with the learned potential PET-OMat"}, "defect_in_r²SCAN+rVV10": {"supercell_vectors_Å": [[-6.035, -6.035, 6.035], [-6.035, 6.035, 6.035], [-6.035, 0.0, -12.07]], "the_16_nearest_atoms_from_the_guest_by_charge_Å": {"+1, not settled": [["Al", 1.0, -0.98, 2.21], ["Al", -2.23, -0.98, -1.0], ["Al", 0.99, 2.23, -0.99], ["Sb", -0.64, -2.57, 0.62], ["Sb", -0.64, 0.66, -2.58], ["Sb", 2.58, 0.66, 0.62], ["Sb", -0.59, 0.62, 3.62], ["Sb", -3.64, 0.61, 0.58], ["Sb", -0.61, 3.64, 0.59], ["Al", -2.17, 2.16, 2.15], ["Al", 1.0, -3.88, -1.01], ["Al", 0.99, -0.98, -3.9], ["Al", 3.9, -0.98, -1.0], ["As", 2.42, -2.4, -2.43], ["As", 2.44, -2.41, 3.64], ["As", -3.64, -2.42, -2.44]], "0, not settled": [["Al", -1.65, -1.49, -1.53], ["Al", 1.53, -1.49, 1.66], ["Al", 1.52, 1.69, -1.51], ["Al", -1.58, 1.63, 1.58], ["Sb", -0.06, -2.99, 0.06], ["Sb", -0.07, 0.11, -3.01], ["Sb", 3.01, 0.1, 0.08], ["Sb", -3.14, 0.09, 0.04], ["Sb", -0.05, 0.1, 3.15], ["Sb", -0.05, 3.2, 0.06], ["Al", 1.53, -1.49, -4.39], ["Al", 1.54, -4.37, -1.54], ["Al", 4.4, -1.49, -1.52], ["Al", -1.66, -4.37, 1.67], ["Al", -1.67, 1.7, -4.39], ["Al", 4.41, 1.7, 1.68]], "-1, not settled": [["Al", -1.54, -1.43, -1.44], ["Al", 1.52, -1.45, 1.44], ["Al", 1.54, 1.44, -1.45], ["Al", -1.56, 1.43, 1.44], ["As", 3.09, -0.01, 0.01], ["As", -3.12, 0.0, -0.02], ["Sb", -0.03, -0.01, 3.14], ["Sb", -0.02, 3.14, 0.0], ["Sb", 0.0, 0.0, -3.15], ["Sb", -0.01, -3.17, 0.0], ["Al", 4.47, -1.48, -1.43], ["Al", 4.49, 1.44, 1.47], ["Al", -4.49, -1.47, 1.42], ["Al", -4.52, 1.44, -1.47], ["Al", 1.58, 1.46, 4.62], ["Al", -1.61, 1.46, -4.63]]}}}, "notes": {"on all the methods": ["Charges from +4 to −1 were calculated, in a supercell of 48 atoms whose images lie 10.5 Å apart. There, at one mean-value k-point, away from Γ, VASP relaxed 122 defect structures with PBEsol, and then, with r²SCAN+rVV10, the best at each charge that the defect held. A relaxation stops, often at its first step in the second functional, once it is predicted to gain under 4 meV more in the first or 8 meV in the second (16 after its first step), and that gain is counted. One that runs out of steps may have up to 50 meV left. The size correction (after Kumagai and Oba) uses a static permittivity of 11.3. Of the structures in PBEsol, 84 began from random places, at charges of +2, +1, 0 and −1, and five of these came to no usable end. An earlier best structure at each such charge was also relaxed further in PBEsol, towards a tolerance of 0.2 meV. Where PBEsol left other forms near the best there, the lowest few were relaxed in r²SCAN+rVV10 too. Last, seven in PBEsol began from the best structure of a nearby charge. That stage found no clearly lower state that is counted. Since the first supercell's size can decide between close structures, one more of them, at a charge of +1, was relaxed in r²SCAN+rVV10 in a larger one too. No clearly lower state came of that.", "Only its likeliest places and some random ones were calculated, so a lower one may have been missed.", "A guest that takes a host atom's site, and leaves that atom between the others, can count as this defect too, but the search often misses such forms. The values aren't compared with those of the two as separate defects, which may cost less.", "Only the nearest neighbours are listed, so longer bonds may be left out.", "Every value leaves out spin–orbit coupling, which in r²SCAN+rVV10 narrows the host's gap by 0.18 eV (16%). It is strong in the 5d shell of Au, so any level or spin that involves that shell is less sure.", "The host was relaxed with its symmetry kept. On a coarser k-mesh that both codes took, VASP's gap with the supercell's PAW files differs from our DFT code's in HSE06 by +0.018 eV (+1.3%), and in DD-RSH-CAM by +0.088 eV (+6.0%). The conduction-band bottom is set by our DFT code's gap, so depths below it from VASP's cells would change by as much against VASP's own.", "DD-RSH-CAM's share of exact exchange comes from the electronic permittivity in r²SCAN, and wasn't made self-consistent. Fitted to the screening in the random-phase approximation on r²SCAN's bands, its inverse range is 1.16 Å⁻¹.", "The search can still miss a lower structure. In 91 settled defects of a random sample, twelve further random starting structures at each charge that they held lowered the least energy at some Fermi level by over 0.1 eV in 11, in r²SCAN's first supercell. The median of those falls was 0.4 eV (17% of the gap), and the largest 1.9 eV. Counting unstable charges too, 27 of 424 states fell by over 0.1 eV. This record's search had one more round than was tested there, and how often that still misses a structure wasn't measured.", "To scale any error here, 0.1 eV is 7% of this crystal's gap in HSE06. The tests and other runs of ours that the methods' notes cite mostly used earlier builds of the programs."], "on r²SCAN+rVV10": ["Aligned by the mean electrostatic potential, HSE06's valence-band top lies 0.26 eV below r²SCAN+rVV10's, and its conduction-band bottom 0.04 eV above r²SCAN+rVV10's, whose gap is 1.13 eV with the supercell's settings. Unless it is said below, a deep level stays put while those edges move, so its depth changes by that edge's shift.", "With r²SCAN+rVV10, VASP also relaxed the states that are stable or nearly so in a larger supercell, of 96 atoms whose images lie 14.8 Å apart, and corrected them likewise. That changed their energies by −0.05 eV at +1, −0.04 eV at 0, +0.01 eV at 0 with the electron trapped and −0.10 eV at −1. In that cell they and the perfect crystal were last relaxed with four k-points in place of one, which by itself changed their energies by up to 0.03 eV, except that a state with a trapped or a widely spread carrier kept one, and takes that change from a state without it. The results include those changes, while the structures and the relaxation that follows a capture are the first cell's. Any other charge takes the change of the nearest one that was repeated without a trapped carrier. Counting from the valence-band top, the first cell alone gave (+1/0) at 0.91 eV; (0/−1) unsettled at 1.23 eV. Not all of that is settled. A still larger cell might move (0/−1) by up to as much again, either way.", "At a charge of +1, it has 3 Al at 2.63 Å and 3 Sb at 2.73 Å. At a charge of −1, it has 4 Al at 2.55 Å and 1 As at 3.09 Å. At a charge of 0 the defect has the localised electron. 38% of its orbital is on one Au. The Au's 3 bonds to Al, of 2.63 Å, lengthen by 0.08 Å. The Au moves 0.92 Å relative to those neighbours.", "These energies put the crystal 26 meV per atom above its competing phases of other formulas, which is within the functional's error, so it is taken as level with them, which narrows the chemical potentials' range or fixes them. From its element at 0 K, whatever else that would form, it costs 0.42 eV less.", "The following capture's numbers are only for information, and aren't settled, since the energy of one of its two charges isn't. At a charge of 0 the defect can capture a hole from the valence-band top, which frees 0.97 eV. The atoms then move, by 12.7 amu^½ Å in mass-weighted distance, and give 0.25 eV to phonons, so the emission peaks at 0.72 eV. Of that relaxation, 0.02 eV is the correction for the cell's size, mostly for the ions' polarisation beyond it. The motion and its forces are only those within the cell. By the forces that set off that motion, the phonons' mean energy is 14 meV, and so the Huang–Rhys factor is 18. That makes the band 0.14 eV wide at half its height in the cold, and 0.27 eV at 300 K. The two states' parabolas cross 0.52 eV up, which is the classical barrier to capture without light. Any error in HSE06's gap passes into these energies.", "Where Au has a partly filled d or f shell, its levels are less sure, since r²SCAN misplaces such a shell.", "At a charge of 0 the electron is loosely trapped. In our tests such ones came out up to 1.1 eV deeper than in HSE06, so that charge's energy and levels aren't settled. That charge may be the lowest in mid-gap, so the energy there isn't settled.", "These numbers aren't settled, and are only for information. The charges that came out stable are +1, 0 and −1. With the Fermi level at the valence-band top, the formation energy came out at 2.03 eV at a charge of 0. A localised carrier's energy is from an orbital of the distorted cell without it, and moves with its band edge from r²SCAN to HSE06. Counted from the valence-band top, the runs put the level (+1/0) at 0.97 eV and the level (0/−1) at 1.12 eV. In mid-gap the formation energy came out at 1.78 eV.", "With the Fermi level at the valence-band top, the formation energy is 3.69 eV at a charge of +4 and 2.62 eV at +3. By these runs those charges are never stable, and in a larger cell the defect may not keep them.", "At a charge of +2, where it isn't stable, the last carriers may be the band's own, which only so small a cell holds near the defect.", "The chemical potentials rest on energies at 0 K in r²SCAN+rVV10, by our DFT code, of the elements, the host and any competing phases, each relaxed within its symmetry and searched for lower magnetic states in small cells. Those phases were picked from lists of known and predicted crystals by earlier calculations and learned potentials' estimates, so one may have been missed. Unmeasured cells that seem to be only the host with a little of the guest weren't counted."], "on HSE06": ["Our DFT code then relaxed the perfect cell and seven of the defect's structures in HSE06, on the same lattice but without dispersion forces. The perfect cell's atoms moved by up to 0.01 Å, which gained 0.00 eV, and the defect's structures were given the same moves beforehand. The valence-band top and the gap of 1.42 eV are HSE06's by our DFT code for the crystal's own cell, whose atoms were relaxed likewise, but on a k-mesh and with its symmetry kept. That hardly changed the gap.", "At each structure's end our DFT code searched for a lower electronic state, with the net spin free. The atoms were held in that search, so it can miss a state that is lower only once they have moved. For the states that count it found none more than 0.03 eV lower.", "With r²SCAN+rVV10, VASP also relaxed the states that are stable or nearly so in a larger supercell, of 96 atoms whose images lie 14.8 Å apart, and corrected them likewise. That changed their energies by −0.05 eV at +1, +0.01 eV at 0 and −0.10 eV at −1. In that cell they and the perfect crystal were last relaxed with four k-points in place of one, which by itself changed their energies by up to 0.03 eV, except that a state with a trapped or a widely spread carrier kept one, and takes that change from a state without it. HSE06 wasn't run in that cell, and its energies at those charges are given the same changes. A still larger cell might move a level by up to as much again, either way. Any other charge takes the change of the nearest one that was repeated without a trapped carrier. Where its own electron is spread and not trapped, that state takes the change of the one without it.", "As the Fermi level rises through the gap, the defect's charge goes from +1 to 0, then −1. (+1/0) lies 1.07 eV above the valence-band top and 0.35 eV below the conduction-band bottom. (0/−1) lies 1.12 eV above the valence-band top and 0.31 eV below the conduction-band bottom.", "Counting from the valence-band top, the study from r²SCAN+rVV10's energies, in the same gap, has (+1/0) at 0.97 eV; (0/−1) at 1.12 eV. That study's energy at a charge of 0 isn't plain r²SCAN's, whose self-interaction tends to spread a carrier. The trapped electron's energy is taken from its orbital, as calculated in the same structure without that carrier. Not all of that study's levels are settled.", "At a charge of +1, it has 3 Al at 2.64 Å and 3 Sb at 2.73 Å. At a charge of 0, with one unpaired electron, it has 4 Al at 2.71 to 2.74 Å and 6 Sb at 3.03 to 3.15 Å. At a charge of −1, it has 4 Al at 2.55 Å and 1 As at 3.09 Å.", "The defect's own relaxation in HSE06 gained 0.01 eV at +4, 0.01 eV at +3, 0.01 eV at +2, 0.00 eV at +1, 0.00 eV at 0 and 0.00 eV at −1. With self-interaction taken out, the study in r²SCAN traps an electron 0.46 eV from the conduction-band bottom, at a charge of 0. Methods can differ by half an eV or more on such a carrier, even on one structure.", "At a charge of 0 the defect can capture a hole from the valence-band top, which frees 1.07 eV. The atoms then move, by 13.9 amu^½ Å in mass-weighted distance, and give 0.20 eV to phonons, so the emission peaks at 0.87 eV. Of that relaxation, 0.02 eV is the correction for the cell's size, mostly for the ions' polarisation beyond it. The motion and its forces are only those within the cell. By the forces that set off that motion, the phonons' mean energy is 17 meV. That makes the band 0.14 eV wide at half its height in the cold, and 0.24 eV at 300 K. The two states' parabolas cross 0.97 eV up, which is the classical barrier to capture without light. Any error in HSE06's gap passes into these energies. Stiff modes rule the phonons' mean energy, and far softer ones the atoms' motion, so that Huang–Rhys factor can't be trusted. This isn't the light of a transition within Au's own d or f shells, which wasn't calculated. This hybrid's light, as it's calculated here, wasn't checked against measurement. This capture's relaxation rests on one k-point in the first supercell, and has no usable check on more. ", "Where Au has a partly filled d or f shell, its levels are less sure, since its starting structures and spins come from semilocal functionals, and a hybrid too can misplace such a shell.", "The charge 0 is stable by only 0.03 eV, which is within this method's error, so it may not be stable at all."], "on DD-RSH-CAM": ["Our DFT code then relaxed the perfect cell and seven of the defect's structures in DD-RSH-CAM, on the same lattice but without dispersion forces. The perfect cell's atoms hardly moved. The valence-band top and the gap of 1.47 eV are DD-RSH-CAM's by our DFT code for the crystal's own cell, whose atoms were relaxed likewise, but on a k-mesh and with its symmetry kept. That hardly changed the gap. DD-RSH-CAM's share of exact exchange falls from 100% at short range to 10% at long range, which is the inverse of the crystal's electronic permittivity, and is half way between at 0.4 Å.", "At each structure's end our DFT code searched for a lower electronic state, with the net spin free. The atoms were held in that search, so it can miss a state that is lower only once they have moved. For the states that count it found none more than 0.03 eV lower.", "With r²SCAN+rVV10, VASP also relaxed the states that are stable or nearly so in a larger supercell, of 96 atoms whose images lie 14.8 Å apart, and corrected them likewise. That changed their energies by −0.05 eV at +1, +0.01 eV at 0 and −0.10 eV at −1. In that cell they and the perfect crystal were last relaxed with four k-points in place of one, which by itself changed their energies by up to 0.03 eV, except that a state with a trapped or a widely spread carrier kept one, and takes that change from a state without it. DD-RSH-CAM wasn't run in that cell, and its energies at those charges are given the same changes. A still larger cell might move a level by up to as much again, either way. Any other charge takes the change of the nearest one that was repeated without a trapped carrier. Where its own electron is spread and not trapped, that state takes the change of the one without it.", "As the Fermi level rises through the gap, the defect's charge goes from +1 to 0, then −1. (+1/0) lies 1.05 eV above the valence-band top and 0.42 eV below the conduction-band bottom. (0/−1) lies 1.24 eV above the valence-band top and 0.23 eV below the conduction-band bottom.", "Counting from the valence-band top, the study from r²SCAN+rVV10's energies, in HSE06's gap of 1.4 eV, has (+1/0) at 0.97 eV; (0/−1) at 1.12 eV. That puts (+1/0) 0.46 eV and (0/−1) 0.30 eV below HSE06's conduction-band bottom. That study's energy at a charge of 0 isn't plain r²SCAN's, whose self-interaction tends to spread a carrier. The trapped electron's energy is taken from its orbital, as calculated in the same structure without that carrier. Not all of that study's levels are settled.", "At a charge of +1, it has 3 Al at 2.64 Å and 3 Sb at 2.73 Å. At a charge of 0, with one unpaired electron, it has 4 Al at 2.73 to 2.76 Å and 6 Sb at 3.04 to 3.14 Å. At a charge of −1, it has 4 Al at 2.55 Å and 1 As at 3.09 Å.", "The defect's own relaxation in DD-RSH-CAM gained 0.01 eV at +4, 0.01 eV at +3, 0.01 eV at +2, 0.01 eV at +1, 0.01 eV at 0 and 0.00 eV at −1. With self-interaction taken out, the study in r²SCAN traps an electron 0.46 eV from the conduction-band bottom, at a charge of 0. Methods can differ by half an eV or more on such a carrier, even on one structure.", "At a charge of 0 the defect can capture a hole from the valence-band top, which frees 1.05 eV. The atoms then move, by 13.6 amu^½ Å in mass-weighted distance, and give 0.10 eV to phonons, so the emission peaks at 0.95 eV. By the forces that set off that motion, the phonons' mean energy is 24 meV. That makes the band 0.12 eV wide at half its height in the cold, and 0.18 eV at 300 K. The two states' parabolas cross 2.2 eV up, which is the classical barrier to capture without light. Any error in DD-RSH-CAM's gap passes into these energies. Stiff modes rule the phonons' mean energy, and far softer ones the atoms' motion, so that Huang–Rhys factor can't be trusted. This isn't the light of a transition within Au's own d or f shells, which wasn't calculated. This hybrid's light, as it's calculated here, wasn't checked against measurement. This capture's relaxation rests on one k-point in the first supercell, and has no usable check on more. ", "Where Au has a partly filled d or f shell, its levels are less sure, since its starting structures and spins come from semilocal functionals, and a hybrid too can misplace such a shell.", "The charge 0 is stable by only 0.09 eV, which is within this method's error, so it may not be stable at all."]}, "run_times": ["HSE06 single point, with a search for lower states, in our DFT code, 2 runs (48 to 49 atoms): 70 to 194 s each on 8 vCPUs (AMD EPYC, Intel Xeon).", "HSE06 relaxation, with a search for lower states, in our DFT code, 8 runs (48 to 49 atoms): 167 to 1,733 s each on 8 vCPUs (AMD EPYC, Intel Xeon).", "HSE06 band edges of the host in our DFT code, 2 runs (8 atoms): 10 to 18 s each on 16 vCPUs (Intel Xeon).", "HSE06 relaxation of the host's own cell in our DFT code (8 atoms): 12 s on 8 vCPUs (Intel Xeon).", "DD-RSH-CAM single point, with a search for lower states, in our DFT code, 2 runs (48 to 49 atoms): 154 to 481 s each on 8 vCPUs (Intel Xeon).", "DD-RSH-CAM relaxation, with a search for lower states, in our DFT code, 8 runs (48 to 49 atoms): 150 to 1,792 s each on 8 vCPUs (AMD EPYC, Intel Xeon).", "DD-RSH-CAM band edges of the host in our DFT code, 2 runs (8 atoms): 21 to 41 s each on 16 vCPUs (Intel Xeon).", "DD-RSH-CAM relaxation of the host's own cell in our DFT code (8 atoms): 22 s on 8 vCPUs (Intel Xeon).", "HSE06 single point of a reference in our DFT code (1 atoms): 9 s on 8 vCPUs (AMD EPYC).", "r²SCAN+rVV10 single point, with a search for lower states, in our DFT code, 4 runs (48 to 49 atoms): 55 to 102 s each on 8 vCPUs (AMD EPYC, Intel Xeon).", "r²SCAN+rVV10 single point of a reference in our DFT code (1 atoms): 5 s on 8 vCPUs (AMD EPYC)."]}